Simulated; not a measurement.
{"formula": "Ba6BiSb2As", "space_group": "P2_1/c", "property": "orbital make-up of the electronic states", "method": {"name": "r²SCAN+rVV10, with Löwdin's projections of the states", "program": "our DFT code", "known_error": "In our tests on 61 crystals, our DFT code and VASP agreed within 0.05 eV on a centre and 1 point on a share nine times in ten, but another choice of orbitals often changes a share by 10 to 60% of itself, and typically moves a centre by 0.1 eV, or by 0.3 for an early metal's d and 0.7 for a metal's p."}, "notes": ["Our DFT code projects the states on free atoms' orbitals, made orthogonal by Löwdin's method, and our own script averages over energy, so counts and shares are approximate.", "A shell's centre is the mean energy of the middle 80% of its filled states, over all its element's atoms, and its marks are the means around their 10% and 90% points. Its count includes its share of the bonds, so a formally empty shell has one too.", "Energies are from the valence-band top, and states are counted down to −17 eV. A shell may have gaps between its marks, so its centre is a mean and needn't be a level. Weight in a distant band can pull a mark far out, and the centre too.", "The shares of the highest filled and the lowest empty state are means over any states that are degenerate with them. Those within 0.3 eV can differ, since a flatter band nearby can outweigh that state.", "The rest of the states lies in shells that aren't named, such as most elements' outer s, or in no orbital, as between the atoms. At the lowest empty state it is so large that the named shells are a poor description. Most metals' empty p shells aren't projected on, so their neighbours' counts and shares take in part of that weight.", "The empty d shell of Ba is projected on for the shares, and not for the counts.", "The d shell of Ba is wide enough to take in part of the neighbours' states, so its weight in the filled states can be too high.", "These states are calculated without spin–orbit coupling, which would split Ba 5p, Bi 6p and Sb 5p.", "The remaining notes are on the crystal's structure and ground state.", "Without spin–orbit coupling, the gap in r²SCAN+rVV10 of a compound of Pb, Bi or Po can be far wider than the real one, as it is in PbTe and Bi₂Te₃.", "With spin–orbit coupling a gap in r²SCAN+rVV10 is usually too narrow, so it needn't be nearer the real one than the gap without."], "values": {"filled_shells": {"Ba 5p": {"electrons_per_atom": 6.0, "centre_eV": -13.32, "lower_mark_eV": -13.6, "upper_mark_eV": -13.1}, "Bi 6s": {"electrons_per_atom": 1.8, "centre_eV": -9.13, "lower_mark_eV": -10.1, "upper_mark_eV": -8.9}, "Bi 6p": {"electrons_per_atom": 5.0, "centre_eV": -0.57, "lower_mark_eV": -1.6, "upper_mark_eV": -0.1}, "Sb 5s": {"electrons_per_atom": 1.8, "centre_eV": -7.54, "lower_mark_eV": -7.6, "upper_mark_eV": -7.4}, "Sb 5p": {"electrons_per_atom": 4.9, "centre_eV": -0.71, "lower_mark_eV": -1.4, "upper_mark_eV": -0.2}, "As 4s": {"electrons_per_atom": 1.8, "centre_eV": -8.75, "lower_mark_eV": -10.3, "upper_mark_eV": -8.7}, "As 4p": {"electrons_per_atom": 5.0, "centre_eV": -0.87, "lower_mark_eV": -1.7, "upper_mark_eV": -0.3}}, "shares_within_0.3_eV_of_the_valence_band_top_percent": {"Bi 6p": 35, "Sb 5p": 26, "Ba 5d": 25, "As 4p": 10, "the rest": 4}, "shares_within_0.3_eV_of_the_conduction_band_bottom_percent": {"Ba 5d": 46, "Sb 5p": 7, "Sb 5s": 5, "Bi 6s": 2, "Bi 6p": 2, "As 4s": 2, "As 4p": 1, "the rest": 36}, "shares_of_the_highest_filled_state_percent": {"Bi 6p": 38, "Sb 5p": 26, "Ba 5d": 25, "As 4p": 5, "the rest": 5}, "shares_of_the_lowest_empty_state_percent": {"Ba 5d": 32, "Sb 5s": 8, "Sb 5p": 5, "Bi 6s": 3, "As 4s": 2, "the rest": 49}}, "structure": {"cell": {"a": 8.479, "b": 9.132, "c": 14.574, "beta": 125.24}, "sites": [["Ba", "4e", 0.1235, 0.1783, 0.4311], ["Ba", "4e", 0.2503, 0.6949, 0.4245], ["Ba", "4e", 0.4116, 0.0799, 0.2588], ["Bi", "2a", 0, 0, 0], ["Sb", "4e", 0.2195, 0.0818, 0.748], ["As", "2d", 0.5, 0, 0.5]], "relaxed_in": "r²SCAN+rVV10", "starting_structure": "a calculated one from the Alexandria database"}, "ground_state": {"method": "r²SCAN+rVV10", "program": "our DFT code", "energy_above_hull_meV_per_atom": 78, "magnetic_order": "none"}, "notes_on_the_results": {"notes": ["The highest energy at which Ba 5p holds most of the states is −13.09 eV, and the next band begins 3.75 eV above that."]}, "run_times": {"this_property": ["Our DFT code, r²SCAN+rVV10 single point with density of states, 2 runs (20 atoms, 48 k-points, 210-point k-mesh for the density of states): 2.1 to 2.3 min each on 16 vCPUs (AMD EPYC).", "Of these, the runs added for the analysis of the shells (methods run: r²SCAN+rVV10) used 37 vCPU-minutes.", "Of these, the runs added for the analysis of the band edges (methods run: r²SCAN+rVV10) used 34 vCPU-minutes.", "A calculation may also rest on runs that weren't added for it."]}}